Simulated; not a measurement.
{"series": "added N (3/4 for each (1×1) cell), on bare fcc (110) faces of the class: metal", "what_changes": "the material, and with it the slab's cell and thickness", "about": "These values are gathered from the members' own records, and the series may have further members that aren't given here. A pair of members is compared in the methods that have both. The methods disagree on it if two put it in opposite orders, each by more than any stated margin, and it's otherwise too close to tell if one is within that margin. Signs are counted likewise. A percentage is null where the mean size is within the margin. Agreement between methods doesn't show that they're right.", "quantities": [{"quantity": "the mean energy of 1/2 N₂(g) → N(surface), in eV", "methods_and_checks": ["r²SCAN+rVV10, on the lowest structures that a search on learned potentials and DFT's relaxations found. A mean or a change counts from the starting surface. RPBE and rev-vdW-DF2 are single points on the r²SCAN+rVV10 structures and lattice, and of those only rev-vdW-DF2 has dispersion. The cell keeps the untreated lattice, so a modified layer can be strained. Energies have no zero-point, thermal or spin–orbit terms, and none is a barrier. Against measurements, r²SCAN+rVV10 overbound atoms on metals by a mean 12% of their bonds (28% for halogens), where RPBE erred by 5%, and its shifts of levels were off by 38%. Both missed our marks."], "members": [{"member": "bare Al(110), at 6.7 per nm²", "note": "Back bonds broken in the cell: 11. Added atoms that lie beneath a neighbour: 4. Atoms other than H, N, O, S and halogens that lie over 1.2 Å from the starting places that they best match: 1 Al (up to 1.4 Å).", "r²SCAN+rVV10": -1.93, "RPBE": -1.18, "rev-vdW-DF2": -1.79}, {"member": "bare Cu(110), at 8.4 per nm²", "note": "Back bonds broken in the cell: 21. Added atoms that lie beneath a neighbour: 3. Atoms other than H, N, O, S and halogens that lie over 1.2 Å from the starting places that they best match: 6 Cu (up to 2.3 Å; 2 lifted by over 1.5 Å, and at most 1.6). New bonds among the surface's own atoms: 5 Cu–Cu.", "r²SCAN+rVV10": 0.39, "RPBE": 1.08, "rev-vdW-DF2": 0.59}], "agreement": {"margin": 0.03, "all methods": {"on_each_member's_sign": {"agree": 2, "disagree": 0}, "on_each_pair's_order": {"agree": 1, "disagree": 0}}, "RPBE against r²SCAN+rVV10": {"on_each_member's_sign": {"agree": 2, "disagree": 0}, "on_each_pair's_order": {"agree": 1, "disagree": 0}, "mean_difference": 0.72, "mean_absolute_difference_as_percent_of_the_mean_size": 62.1, "mean_absolute_difference_in_changes_between_members_as_percent_of_their_mean_size": 2.6}, "rev-vdW-DF2 against r²SCAN+rVV10": {"on_each_member's_sign": {"agree": 2, "disagree": 0}, "on_each_pair's_order": {"agree": 1, "disagree": 0}, "mean_difference": 0.17, "mean_absolute_difference_as_percent_of_the_mean_size": 14.7, "mean_absolute_difference_in_changes_between_members_as_percent_of_their_mean_size": 2.6}}}, {"quantity": "the change of the work function, in eV", "methods_and_checks": ["r²SCAN+rVV10, on the lowest structures that a search on learned potentials and DFT's relaxations found. A mean or a change counts from the starting surface. RPBE and rev-vdW-DF2 are single points on the r²SCAN+rVV10 structures and lattice, and of those only rev-vdW-DF2 has dispersion. The cell keeps the untreated lattice, so a modified layer can be strained. Energies have no zero-point, thermal or spin–orbit terms, and none is a barrier. Against measurements, r²SCAN+rVV10 overbound atoms on metals by a mean 12% of their bonds (28% for halogens), where RPBE erred by 5%, and its shifts of levels were off by 38%. Both missed our marks. A rebuilt layer's shift of levels depends on the structure that its search ended in, which all the methods share. In 76 such layers a second search moved it by a mean 22% (0.24 eV) in r²SCAN+rVV10, and by up to 2 eV, with a change of sign. It moved 78 plain overlayers' shifts by a mean 4%, and seven of those by 0.05 to 0.5 eV."], "members": [{"member": "bare Al(110), at 6.7 per nm²", "r²SCAN+rVV10": 0.29, "RPBE": 0.23, "rev-vdW-DF2": 0.26}, {"member": "bare Cu(110), at 8.4 per nm²", "r²SCAN+rVV10": 0.46, "RPBE": 0.38, "rev-vdW-DF2": 0.41}], "agreement": {"margin": 0.03, "all methods": {"on_each_member's_sign": {"agree": 2, "disagree": 0}, "on_each_pair's_order": {"agree": 1, "disagree": 0}}, "RPBE against r²SCAN+rVV10": {"on_each_member's_sign": {"agree": 2, "disagree": 0}, "on_each_pair's_order": {"agree": 1, "disagree": 0}, "mean_difference": -0.07, "mean_absolute_difference_as_percent_of_the_mean_size": 18.7, "mean_absolute_difference_in_changes_between_members_as_percent_of_their_mean_size": 11.8}, "rev-vdW-DF2 against r²SCAN+rVV10": {"on_each_member's_sign": {"agree": 2, "disagree": 0}, "on_each_pair's_order": {"agree": 1, "disagree": 0}, "mean_difference": -0.04, "mean_absolute_difference_as_percent_of_the_mean_size": 10.7, "mean_absolute_difference_in_changes_between_members_as_percent_of_their_mean_size": 11.8}}}]}